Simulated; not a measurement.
{"formula": "EuRh2Ge2", "space_group": "I4/mmm", "property": "relaxed structure and formation energy", "method": {"name": "r²SCAN", "program": "dft", "known_error": "On alloys and other crystals with few anions or none in our tests, it missed measured formation enthalpies by 0.05 eV per atom and volumes by 1.5% on average. Its competing phases and elements may have used one too. Put on one zero, their energies agreed within 0.13 meV per atom in nine of ten, but about one magnetic run in fifty ended in another state."}, "notes": ["A learned potential took the relaxation's first steps, and DFT finished it. No distortion of lower symmetry was looked for, except any that an order of spins or orbitals brings, so the crystal may be unstable against one.", "The hull is built from a list of measured and predicted phases of these elements, in the same method. Most of those were relaxed by a learned potential and then loosely by DFT, which in a few left the potential's cell as it was.", "In our tests the cohesive energies of 22 transition metals missed by 0.4 eV per atom on average, and a compound carries its elements' errors in proportion.", "The states at the Fermi level are averaged over about 0.1 eV.", "The formation energy is relative to distorted bcc Eu (antiferromagnetic in r²SCAN), fcc Rh and diamond Ge.", "Our list of phases has no other structure of this formula, so none was compared.", "r²SCAN puts Eu's filled 4f levels too high, which narrows the gap of a compound of divalent Eu or closes it, and its volume can be 5% too small.", "r²SCAN can choose the wrong magnetic order in a metal."], "caution": "Some of these results are doubtful; see the notes after them.", "values": {"formation_energy_eV_per_atom": -0.897, "energy_above_hull_meV_per_atom": 0, "cohesive_energy_eV_per_atom": 5.06, "band_gap_eV": 0.0, "states_at_fermi_level_per_eV_per_atom": 0.49, "unenhanced_sommerfeld_coefficient_mJ_per_K2_per_mol_of_atoms": 1.15, "density_g_per_cm3": 9.11, "volume_Å3_per_atom": 18.35, "magnetic_order": "ferromagnetic", "kind_of_order_is_decided_in_this_method": false, "net_moment_μB_per_formula_unit": 6.98, "dimensions_of_bonding": 3, "is_polar": false, "nearest_neighbours_Å": {"Rh–Ge": 2.45, "Eu–Ge": 3.24}, "neighbours": {"Eu": "8 Ge at 3.24 Å and 8 Rh at 3.37 Å", "Rh": "4 Ge at 2.45 Å, 4 Rh at 2.94 Å and 4 Eu at 3.37 Å", "Ge": "4 Rh at 2.45 Å, 1 Ge at 2.72 Å and 4 Eu at 3.24 Å"}, "lowest_mixture_of_other_formulas": [{"formula": "EuRh3Ge2", "space_group": "Imma", "share_of_atoms": 0.436, "formation_energy_eV_per_atom": -0.806, "structure_is_by_analogy": true}, {"formula": "Eu2Rh3Ge5", "space_group": "C2/c", "share_of_atoms": 0.364, "formation_energy_eV_per_atom": -0.769, "structure_is_by_analogy": true}, {"formula": "Eu3Rh4Ge4", "space_group": "Immm", "share_of_atoms": 0.2, "formation_energy_eV_per_atom": -0.836, "structure_is_by_analogy": true}], "energy_above_that_mixture_meV_per_atom": -99}, "structure": {"cell": {"a": 4.163, "c": 10.589}, "sites": [["Eu", "2a", 0, 0, 0], ["Rh", "4d", 0, 0.5, 0.25], ["Ge", "4e", 0, 0, 0.3715]], "relaxed_in": "r²SCAN", "before_relaxation": {"source": "a calculated one from the Materials Project", "space_group": "I4/mmm", "cell": {"a": 4.166, "c": 10.615}, "sites": [["Eu", "2a", 0, 0, 0], ["Rh", "4d", 0, 0.5, 0.25], ["Ge", "4e", 0, 0, 0.3712]]}}, "notes_on_the_results": {"notes": ["The relaxed crystal is itself among the listed phases, one from the Materials Project, and the Materials Project or the COD lists a sample in its space group.", "The magnetic order is undecided, since the lowest states are too close to rank with confidence."]}, "run_times": {"relaxation_and_ground_state": ["r²SCAN single point, 6 runs (spin-polarised): from 8 s (5 atoms, 128 k-points) to 30 s (10 atoms, 256 k-points, light settings) on 4 vCPUs (AMD EPYC), summing to 1.7 min.", "r²SCAN single point, 2 runs (10 atoms, spin-polarised): 12 s (288 k-points, light settings) and 13 s (486 k-points) on 16 vCPUs (AMD EPYC).", "r²SCAN relaxation (5 atoms, 400 k-points, spin-polarised, 5 steps): 15 s on 4 vCPUs (AMD EPYC).", "r²SCAN single point with band energies (5 atoms, 972 k-points, bands at 210 k-points, spin-polarised): 12 s on 16 vCPUs (AMD EPYC).", "Together these used 18 vCPU-minutes."]}}